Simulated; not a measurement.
{"formula": "Nd2B8O15", "space_group": "P2/c", "property": "band gap", "method": {"name": "HSE06, without phonons or spin–orbit coupling", "program": "our DFT code"}, "notes": ["Real 4f levels can lie within the gap, and absorb light below it.", "Coordinates of k are in the reciprocal axes of the conventional cell.", "The remaining notes are on the crystal's structure and ground state.", "Nd is calculated as trivalent, with its 4f electrons held in the core, so their moment and levels are left out. Its PAW file is pslibrary's, regenerated with an added f projector that was set by agreement with VASP."], "values": {"band_gap_eV": 7.01, "gap_type": "direct", "valence_top_at": "zone-boundary point k = (0.5, 0, 0)", "conduction_bottom_at": "zone-boundary point k = (0.5, 0, 0)", "least_direct_gap_eV": 7.01}, "structure": {"cell": {"a": 9.115, "b": 4.199, "c": 12.467, "beta": 116.95}, "sites": [["Nd", "4g", 0.1417, 0.2391, 0.4476], ["B", "4g", 0.1059, 0.2854, 0.7037], ["B", "4g", 0.283, 0.2294, 0.234], ["B", "4g", 0.4057, 0.2844, 0.8734], ["B", "4g", 0.4126, 0.2078, 0.0852], ["O", "2e", 0, 0.8531, 0.25], ["O", "4g", 0.0253, 0.2433, 0.5777], ["O", "4g", 0.1397, 0.3774, 0.2358], ["O", "4g", 0.2768, 0.1206, 0.7628], ["O", "4g", 0.2853, 0.2749, 0.1213], ["O", "4g", 0.3372, 0.3108, 0.9587], ["O", "4g", 0.4279, 0.3761, 0.3389], ["O", "4g", 0.4413, 0.1302, 0.5883]], "relaxed_in": "r²SCAN", "starting_structure": "a calculated one from the Materials Project"}, "ground_state": {"method": "r²SCAN", "program": "our DFT code", "energy_above_hull_meV_per_atom": 10, "band_gap_eV": 5.83, "magnetic_order_without_4f_moments": "none"}, "notes_on_the_results": {"notes": ["The valence bands are as high at Γ, to within 0.01 eV."], "on_the_method": {"known_error": "In our tests on 19 crystals other than halides to which it gave over 6 eV, HSE06 missed the measured gap, mostly an edge of absorption, by 0.65 eV on average, and was usually too narrow."}}, "run_times": {"this_property": ["Our DFT code, HSE06 single point with band energies (50 atoms, 18 k-points, bands at 6 k-points): 6.6 min on 16 vCPUs (AMD EPYC)."]}}